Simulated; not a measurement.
{"formula": "Ba2YInS5", "space_group": "Cmc2_1", "property": "large polarons", "method": {"name": "r²SCAN+rVV10, by Fröhlich's model and Feynman's solution of it, from the band masses, the Born charges and the vibrations at Γ, with the response to a field in r²SCAN", "program": "dft", "known_error": "In our tests on six simple semiconductors and halides, the electrons' coupling lay within 20% of the value that follows from measurements in five (listed by Devreese, arXiv:cond-mat/0004497) and was half of it in CuCl (whose measured phonon we took from memory), and holes, edges of d or f bands and compounds of Pb, Bi or Po weren't tested."}, "notes": ["Spin–orbit coupling is left out. Where an edge is made of the levels of In, other than s levels, it can change that carrier's mass severalfold, and the other values change with the mass.", "Masses are in electron masses, at the polar phonons' energy from each band edge, and α is the Fröhlich coupling. The model leaves out short-range forces, which can trap a carrier whatever its α.", "The remaining notes are on the crystal's structure and ground state.", "The gap in r²SCAN+rVV10 is typically 20 to 30% too narrow, by our tests."], "structure": {"cell": {"a": 4.12, "b": 17.97, "c": 12.887}, "sites": [["Ba", "4a", 0, 0.115, 0], ["Ba", "4a", 0, 0.1343, 0.3705], ["Y", "4a", 0, 0.2121, 0.6645], ["In", "4a", 0, 0.4518, 0.2411], ["S", "4a", 0, 0.0508, 0.6323], ["S", "4a", 0, 0.2893, 0.0269], ["S", "4a", 0, 0.3154, 0.3087], ["S", "4a", 0, 0.3581, 0.6821], ["S", "4a", 0, 0.4944, 0.9116]], "relaxed_in": "r²SCAN+rVV10", "starting_structure": "a calculated one from the Alexandria database"}, "values": {"electron_frohlich_coupling": 1.34, "electron_polaron_binding_meV": 43, "electron_polaron_mass_m_e": 0.43, "hole_frohlich_coupling": 2.45, "hole_polaron_binding_meV": 81, "hole_polaron_mass_m_e": 2.1, "mean_longitudinal_polar_phonon_meV": 32}, "ground_state": {"method": "r²SCAN+rVV10", "program": "dft", "energy_above_hull_meV_per_atom": 5, "magnetic_order": "none"}, "notes_on_the_results": {"notes": ["ε∞ is 5.34 and ε₀ is 12.7, and 1/ε∞ − 1/ε₀, as a mean over directions, is 0.109. The longitudinal polar modes that screen most lie between 18 and 43 meV.", "Electrons, at Γ: the conductivity mass is 0.33, and α uses ⟨√m⟩² = 0.34. Summed over the polar modes, α is 1.34, and with a mean phonon of 32 meV the length √(ħ/2mω) is 18.8 Å. The polaron is bound by 43.4 meV, and its mass is 0.43.", "Holes, at Γ: the conductivity mass is 1.0, and α uses ⟨√m⟩² = 1.2. Summed over the polar modes, α is 2.45, and with a mean phonon of 32 meV the length √(ħ/2mω) is 10.0 Å. The polaron is bound by 81.5 meV, and its mass is 2.1. With the band's anisotropy, the coupling adds to the polaron's mass, to first order, as α = 3.49 would in a round band. By direction and band, the masses run from about 0.27 to 3.1 or more, so one mass stands for them only roughly. The band is no ellipsoid, and by a rough estimate its warping could change the polaron's mass by a tenth to a fifth.", "Each band within 0.12 eV of an edge is calculated out to 0.4 Å⁻¹ from it, and interpolated smoothly between the calculated directions. The conductivity mass is from the carriers' mean squared speed in those bands, by Boltzmann's weights. Their kT is set to two fifths of the phonons' energy, so that a parabolic band's current would be carried at that energy.", "For the coupling and the range of masses, a band is taken as a parabola in each direction, which understates α and the polaron's mass where it flattens further out. Where it doesn't reach the phonons' energy, the parabola is fitted where it comes nearest to that, and is rough. In the coupling, a split-off band counts by its Boltzmann factor at 300 K, or is left out if it's over 0.04 eV away and flat in some direction. A polaron's mass is the conductivity mass times the factor that Feynman's whole solution gives for the ellipsoid that best fits its band."]}, "run_times": {"this_property": ["r²SCAN+rVV10 finite-difference Γ-point phonons with their ground state (18 atoms, 40 k-points): 2.8 min on 16 vCPUs (AMD EPYC).", "r²SCAN DFPT permittivity and Born charges with their ground state (18 atoms, 40 k-points, further k-points of its own for the field's response): 37 s on 16 vCPUs (AMD EPYC).", "r²SCAN+rVV10 single point with band energies (18 atoms, 20 k-points, bands at 56 k-points): 19 s on 16 vCPUs (AMD EPYC).", "Together these used 60 vCPU-minutes."]}}